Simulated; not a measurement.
{"formula": "TiFeRuSi", "space_group": "F-43m", "property": "refractive index and optical absorption", "method": {"name": "r²SCAN by independent particles, moved to HSE06's gap, without excitons, local fields, phonons or spin–orbit coupling", "program": "dft"}, "notes": ["The onsets share the error of HSE06's gap. In our tests on eight compounds of Cr, Fe, Co or Ni without moments, HSE06's gap was always wider than the measured one, by 0.5 to 2.3 eV, about as much as it lay above plain r²SCAN's.", "The remaining notes are on the crystal's structure and ground state.", "r²SCAN puts the magnetic metals Cr, Fe and Co too low in energy beside many of their compounds, so one that has been made can seem unstable, most of all where that element is among its competing phases.", "In an intermetallic compound, boride, carbide or silicide of a transition metal, the gap in r²SCAN can be too wide as well as too narrow."], "caution": "Some of these results are doubtful; see the notes after them.", "structure": {"cell": {"a": 5.821}, "sites": [["Ti", "4a", 0, 0, 0], ["Fe", "4c", 0.25, 0.25, 0.25], ["Ru", "4d", 0.75, 0.75, 0.75], ["Si", "4b", 0.5, 0.5, 0.5]], "relaxed_in": "r²SCAN", "starting_structure": "a calculated one from the Open Quantum Materials Database"}, "values": {"refractive_index_at_long_wavelengths": 4.41, "electronic_permittivity": 19.4, "refractive_index_at_589_nm": 5.29, "abbe_number": null, "onset_of_direct_absorption_at_1_per_μm_eV": 1.77, "onset_above_band_gap_eV": 0.4, "onset_of_direct_absorption_at_10_per_μm_eV": 2.26, "direct_absorption_at_589_nm_per_μm": 8.5, "efficiency_of_an_ideal_solar_cell_0.5_μm_thick_by_direct_absorption_percent": 19.7}, "ground_state": {"method": "r²SCAN", "program": "dft", "energy_above_hull_meV_per_atom": 39, "magnetic_order": "none"}, "notes_on_the_results": {"notes": ["The shift to HSE06's gap, of 1.05 eV, is probably set by d or f levels. It would then be false for the other transitions, and this spectrum far from the real one.", "Every transition is moved up by 1.05 eV, which makes the least direct gap 1.77 eV, as in HSE06. The band gap in HSE06 is 1.37 eV, and without phonons nothing is absorbed between the two.", "The transition across r²SCAN's least direct gap, at Γ, is allowed: its Kane energy 2|p|²/m is 1.62 eV, as a mean over polarisations. Several states lie at each end, and the Kane energy is summed over those at one end.", "Up to 9 eV, the mean ε₂, smoothed, has peaks of 31 at 3.4 eV, 34 at 3.8 eV, 34 at 4.3 eV and 8.0 at 8.4 eV.", "Light of 589 nm lies above the direct gap, so the index there is the real part of a complex one, which we haven't tested and which can change fast with the wavelength. The index rises by 0.4272 from 656 to 486 nm, for an Abbe number of 10.1, which doesn't count, since the crystal absorbs at or near those wavelengths.", "Sunlight (AM1.5G) offers 34.0 mA/cm² above the band gap of 1.37 eV, of which a film 500 nm thick on a mirror, with no reflection at its front, absorbs 20.2 by direct transitions. With only the radiative loss of a perfect absorber with that gap, a film's efficiency would be 19.7%. With so indirect a gap a real film also absorbs with a phonon's help, as silicon does, and could be far more efficient. That is as uncertain as the absorption near the edge.", "The shift exceeds the gap that it corrects, so the strength of the absorption near the edge is uncertain."], "on_the_method": {"known_error": "In our test on pyrite, in which so large a shift was set by d levels, this method put the edge of absorption over 1 eV too high."}}, "run_times": {"this_property": ["HSE06 single point with band energies (4 atoms, 7×7×7 k-mesh, bands at 3 k-points): 15 s on 16 vCPUs (AMD EPYC).", "r²SCAN single point with independent-particle optics, 2 runs (4 atoms, 9×9×9 k-mesh): 7 s (1 k-point for the optics, 21 empty bands) and 22 s (27 empty bands) on 4 vCPUs (AMD EPYC).", "Together these used 5.9 vCPU-minutes."]}}